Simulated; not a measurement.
{"formula": "Ba3SiO5", "space_group": "I4/mcm", "property": "shifts of the vibrations at Γ with pressure", "method": {"name": "harmonic modes at Γ, from force constants by perturbation theory in r²SCAN, in cells with 2% less and more volume, with the shape and atoms relaxed", "program": "The DFT code, with our own scripts for the modes and their slopes", "known_error": "In our tests on 14 insulators without moments, half of 62 measured slopes, all under 10 cm⁻¹ per GPa, were met within 0.4, and nine in ten within 1.1."}, "notes": ["A Grüneisen parameter is −d ln ν/d ln V, and a slope is that times the frequency over the bulk modulus, both at zero pressure and 0 K.", "Under 50 cm⁻¹ neither a Grüneisen parameter nor a slope counts as a value, since a small error in the forces can change them much.", "In our tests, two codes' Grüneisen parameters differed by up to 0.15 for lines above 170 cm⁻¹, and mostly by up to 0.4 for those from 90 to 150, and none under 90 was compared. For a line near 90 cm⁻¹ that pressure softens fast, they were −5.9 and −4.4.", "Polar modes are taken at their transverse frequencies.", "The remaining notes are on the crystal's structure and ground state.", "The gap in r²SCAN is typically 20 to 30% too narrow, by our tests."], "values": {"highest_mode_slope_cm-1_per_GPa": 5.0, "highest_mode_gruneisen_parameter": 0.47, "least_gruneisen_parameter_of_modes_from_50_cm-1": 0.2, "modes": [{"frequency_cm-1": 43, "symmetry": "Eg", "allowed_in": "Raman", "gruneisen_parameter": null, "slope_cm-1_per_GPa": null, "kinetic_energy_and_motion": "Ba 91%"}, {"frequency_cm-1": 62, "symmetry": "A2g", "allowed_in": "neither Raman nor infrared", "gruneisen_parameter": 5.4, "slope_cm-1_per_GPa": 4.0, "kinetic_energy_and_motion": "Ba 93%"}, {"frequency_cm-1": 73, "symmetry": "Eu", "allowed_in": "infrared", "gruneisen_parameter": 4.7, "slope_cm-1_per_GPa": 4.1, "kinetic_energy_and_motion": "Ba 90%"}, {"frequency_cm-1": 79, "symmetry": "B1g", "allowed_in": "Raman", "gruneisen_parameter": 2.6, "slope_cm-1_per_GPa": 2.5, "kinetic_energy_and_motion": "Ba 100%"}, {"frequency_cm-1": 85, "symmetry": "A2u", "allowed_in": "infrared", "gruneisen_parameter": 6.3, "slope_cm-1_per_GPa": 6.4, "kinetic_energy_and_motion": "Ba 65%, O 33%"}, {"frequency_cm-1": 91, "symmetry": "Eg", "allowed_in": "Raman", "gruneisen_parameter": 0.7, "slope_cm-1_per_GPa": 0.8, "kinetic_energy_and_motion": "Ba 69%, O 23%"}, {"frequency_cm-1": 95, "symmetry": "B1u", "allowed_in": "neither Raman nor infrared", "gruneisen_parameter": 2.0, "slope_cm-1_per_GPa": 2.3, "kinetic_energy_and_motion": "Ba 100%"}, {"frequency_cm-1": 104, "symmetry": "A1g", "allowed_in": "Raman", "gruneisen_parameter": 2.5, "slope_cm-1_per_GPa": 3.2, "kinetic_energy_and_motion": "Ba 100%"}, {"frequency_cm-1": 105, "symmetry": "A2g", "allowed_in": "neither Raman nor infrared", "gruneisen_parameter": 6.0, "slope_cm-1_per_GPa": 7.7, "kinetic_energy_and_motion": "O 75%, Ba 25%; turns SiO₄ groups"}, {"frequency_cm-1": 118, "symmetry": "Eu", "allowed_in": "infrared", "gruneisen_parameter": 3.9, "slope_cm-1_per_GPa": 5.5, "kinetic_energy_and_motion": "O 92%; turns SiO₄ groups"}, {"frequency_cm-1": 121, "symmetry": "B2u", "allowed_in": "neither Raman nor infrared", "gruneisen_parameter": 4.7, "slope_cm-1_per_GPa": 6.9, "kinetic_energy_and_motion": "O 100%; turns SiO₄ groups"}, {"frequency_cm-1": 128, "symmetry": "Eu", "allowed_in": "infrared", "gruneisen_parameter": 1.3, "slope_cm-1_per_GPa": 2.0, "kinetic_energy_and_motion": "Ba 77%, O 17%"}, {"frequency_cm-1": 130, "symmetry": "B2g", "allowed_in": "Raman", "gruneisen_parameter": 0.2, "slope_cm-1_per_GPa": 0.3, "kinetic_energy_and_motion": "Ba 82%"}, {"frequency_cm-1": 140, "symmetry": "Eg", "allowed_in": "Raman", "gruneisen_parameter": 3.9, "slope_cm-1_per_GPa": 6.5, "kinetic_energy_and_motion": "O 53%, Ba 39%"}, {"frequency_cm-1": 141, "symmetry": "Eu", "allowed_in": "infrared", "gruneisen_parameter": 3.2, "slope_cm-1_per_GPa": 5.4, "kinetic_energy_and_motion": "O 44%, Ba 44%"}, {"frequency_cm-1": 165, "symmetry": "A2u", "allowed_in": "infrared", "gruneisen_parameter": 1.9, "slope_cm-1_per_GPa": 3.8, "kinetic_energy_and_motion": "O 48%, Ba 48%"}, {"frequency_cm-1": 174, "symmetry": "A2u", "allowed_in": "infrared", "gruneisen_parameter": 1.4, "slope_cm-1_per_GPa": 2.9, "kinetic_energy_and_motion": "O 81%"}, {"frequency_cm-1": 186, "symmetry": "A2g", "allowed_in": "neither Raman nor infrared", "gruneisen_parameter": 0.59, "slope_cm-1_per_GPa": 1.3, "kinetic_energy_and_motion": "Ba 82%, O 18%"}, {"frequency_cm-1": 197, "symmetry": "Eg", "allowed_in": "Raman", "gruneisen_parameter": 2.06, "slope_cm-1_per_GPa": 4.9, "kinetic_energy_and_motion": "O 88%; turns SiO₄ groups"}, {"frequency_cm-1": 203, "symmetry": "B2g", "allowed_in": "Raman", "gruneisen_parameter": 2.48, "slope_cm-1_per_GPa": 6.1, "kinetic_energy_and_motion": "O 64%, Si 18%, Ba 18%; shifts SiO₄ groups"}, {"frequency_cm-1": 227, "symmetry": "A1u", "allowed_in": "neither Raman nor infrared", "gruneisen_parameter": 1.11, "slope_cm-1_per_GPa": 3.0, "kinetic_energy_and_motion": "O 100%"}, {"frequency_cm-1": 247, "symmetry": "Eu", "allowed_in": "infrared", "gruneisen_parameter": 1.9, "slope_cm-1_per_GPa": 5.7, "kinetic_energy_and_motion": "O 98%"}, {"frequency_cm-1": 320, "symmetry": "B1g", "allowed_in": "Raman", "gruneisen_parameter": 0.82, "slope_cm-1_per_GPa": 3.1, "kinetic_energy_and_motion": "O 100%; bends SiO₄ groups"}, {"frequency_cm-1": 339, "symmetry": "Eu", "allowed_in": "infrared", "gruneisen_parameter": 1.44, "slope_cm-1_per_GPa": 5.9, "kinetic_energy_and_motion": "O 98%"}, {"frequency_cm-1": 340, "symmetry": "B1u", "allowed_in": "neither Raman nor infrared", "gruneisen_parameter": 0.43, "slope_cm-1_per_GPa": 1.8, "kinetic_energy_and_motion": "O 100%; bends SiO₄ groups"}, {"frequency_cm-1": 381, "symmetry": "A1u", "allowed_in": "neither Raman nor infrared", "gruneisen_parameter": 0.81, "slope_cm-1_per_GPa": 3.7, "kinetic_energy_and_motion": "O 100%; bends SiO₄ groups"}, {"frequency_cm-1": 399, "symmetry": "A1g", "allowed_in": "Raman", "gruneisen_parameter": 0.62, "slope_cm-1_per_GPa": 3.0, "kinetic_energy_and_motion": "O 100%; bends SiO₄ groups"}, {"frequency_cm-1": 486, "symmetry": "Eg", "allowed_in": "Raman", "gruneisen_parameter": 0.32, "slope_cm-1_per_GPa": 1.9, "kinetic_energy_and_motion": "O 75%, Si 24%; bends SiO₄ groups"}, {"frequency_cm-1": 493, "symmetry": "Eu", "allowed_in": "infrared", "gruneisen_parameter": 0.32, "slope_cm-1_per_GPa": 1.9, "kinetic_energy_and_motion": "O 70%, Si 30%; bends SiO₄ groups"}, {"frequency_cm-1": 495, "symmetry": "A2u", "allowed_in": "infrared", "gruneisen_parameter": 0.25, "slope_cm-1_per_GPa": 1.5, "kinetic_energy_and_motion": "O 70%, Si 29%; bends SiO₄ groups"}, {"frequency_cm-1": 518, "symmetry": "B2g", "allowed_in": "Raman", "gruneisen_parameter": 0.32, "slope_cm-1_per_GPa": 2.0, "kinetic_energy_and_motion": "O 71%, Si 28%; bends SiO₄ groups"}, {"frequency_cm-1": 820, "symmetry": "A1g", "allowed_in": "Raman", "gruneisen_parameter": 0.46, "slope_cm-1_per_GPa": 4.5, "kinetic_energy_and_motion": "O 100%; stretches Si–O symmetrically"}, {"frequency_cm-1": 821, "symmetry": "B1u", "allowed_in": "neither Raman nor infrared", "gruneisen_parameter": 0.46, "slope_cm-1_per_GPa": 4.5, "kinetic_energy_and_motion": "O 100%; stretches Si–O symmetrically"}, {"frequency_cm-1": 875, "symmetry": "Eu", "allowed_in": "infrared", "gruneisen_parameter": 0.51, "slope_cm-1_per_GPa": 5.3, "kinetic_energy_and_motion": "O 57%, Si 43%; stretches Si–O antisymmetrically"}, {"frequency_cm-1": 877, "symmetry": "Eg", "allowed_in": "Raman", "gruneisen_parameter": 0.52, "slope_cm-1_per_GPa": 5.5, "kinetic_energy_and_motion": "O 54%, Si 46%; stretches Si–O antisymmetrically"}, {"frequency_cm-1": 892, "symmetry": "A2u", "allowed_in": "infrared", "gruneisen_parameter": 0.5, "slope_cm-1_per_GPa": 5.3, "kinetic_energy_and_motion": "O 53%, Si 47%; stretches Si–O antisymmetrically"}, {"frequency_cm-1": 898, "symmetry": "B2g", "allowed_in": "Raman", "gruneisen_parameter": 0.47, "slope_cm-1_per_GPa": 5.0, "kinetic_energy_and_motion": "O 53%, Si 47%; stretches Si–O antisymmetrically"}], "bulk_modulus_GPa": 83, "percent_change_of_axes_for_1_percent_of_volume": {"a": 0.4, "c": 0.19}}, "structure": {"cell": {"a": 7.299, "c": 11.274}, "sites": [["Ba", "4a", 0, 0, 0.25], ["Ba", "8h", 0.1825, 0.6825, 0], ["Si", "4b", 0, 0.5, 0.25], ["O", "4c", 0, 0, 0], ["O", "16l", 0.1272, 0.6272, 0.3373]], "relaxed_in": "r²SCAN", "starting_structure": "a measured one from the Crystallography Open Database"}, "ground_state": {"method": "r²SCAN", "program": "dft", "energy_above_hull_meV_per_atom": 0, "magnetic_order": "none"}, "notes_on_the_results": {"notes": ["A separate calculation of its harmonic spectrum, by frozen waves, found no imaginary mode at its own wavevectors."]}, "run_times": {"this_property": ["r²SCAN relaxation in a fixed cell, 5 runs (18 atoms, 5×5×5 k-mesh): from 5 s (1 step) to 23 s (6 steps) on 16 vCPUs (AMD EPYC), summing to 59 s.", "r²SCAN DFPT Γ-point phonons with their ground state, 3 runs (18 atoms, 32 k-points): 1.9 to 2.2 min each on 16 vCPUs (AMD EPYC), summing to 6.1 min.", "Together these used 1.9 vCPU-hours."]}}